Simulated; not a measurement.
{"series": "The ions of Zr(OEt)ₙ, in the gas", "what_changes": "the number of OEt ligands, n", "about": "These values are gathered from the members' own records, and the series may have further members that aren't given here. A pair of members is compared in the methods that have both. The methods disagree on it if two put it in opposite orders, each by more than any stated margin, and it's otherwise too close to tell if one is within that margin. Signs are counted likewise. A percentage is null where the mean size is within the margin. Agreement between methods doesn't show that they're right.", "quantities": [{"quantity": "the vertical ionisation energy, in eV", "methods_and_checks": ["Single points in PySCF, in a triple-zeta basis with diffuse functions (quadruple zeta for CCSD(T)), on ωB97X-D3(BJ) structures, with a shared spin–orbit shift and, unless the value is vertical, zero-point energy. A member may never have been made. The check that follows covers only the members that are marked as within it. On 24 measured vertical ionisation energies of transition metals' compounds (d⁰ and d¹⁰ halides and oxides, metallocenes and two carbonyls), ωB97M-V is off by a mean of 0.22 eV (2.3%), which passes the limit of 5% that was set beforehand, as do its trends."], "members": [{"member": "Zr(OEt)", "note": "In the reference determinant of B2GP-PLYP-D3(BJ), Zr(OEt) is a mixture of spins (⟨S²⟩ is 0.95, against 0.75 for a pure doublet), which makes B2GP-PLYP-D3(BJ) less sure.", "ωB97M-V": 5.99, "PBE0-D3(BJ)": 5.74, "r²SCAN-D4": 5.71, "B2GP-PLYP-D3(BJ)": 5.87, "CCSD(T)": 6.11}, {"member": "Zr(OEt)2", "note": "The methods disagree on the spin of Zr(OEt)2: the triplet is lower in r²SCAN-D4, by up to 0.03 eV. The relaxed Zr(OEt)2 is taken as the singlet in every method. In ωB97M-V, Zr(OEt)2 is a mixture of spins (⟨S²⟩ is 0.48, against 0.00 for a pure singlet), and no energy is corrected for that.", "ωB97M-V": 5.86, "PBE0-D3(BJ)": 5.76, "r²SCAN-D4": 5.72, "B2GP-PLYP-D3(BJ)": 5.76, "CCSD(T)": 5.91}, {"member": "Zr(OEt)3", "ωB97M-V": 5.96, "PBE0-D3(BJ)": 5.97, "r²SCAN-D4": 5.97, "B2GP-PLYP-D3(BJ)": 5.9}, {"member": "Zr(OEt)4", "ωB97M-V": 9.49, "PBE0-D3(BJ)": 8.81, "r²SCAN-D4": 8.31, "B2GP-PLYP-D3(BJ)": 9.36}], "agreement": {"margin": 0.05, "all methods": {"on_each_member's_sign": {"agree": 4, "disagree": 0}, "on_each_pair's_order": {"agree": 4, "disagree": 0, "too_close_to_tell": 2}}, "PBE0-D3(BJ) against ωB97M-V": {"on_each_member's_sign": {"agree": 4, "disagree": 0}, "on_each_pair's_order": {"agree": 4, "disagree": 0, "too_close_to_tell": 2}, "mean_difference": -0.255, "mean_absolute_difference_as_percent_of_the_mean_size": 3.8, "mean_absolute_difference_in_changes_between_members_as_percent_of_their_mean_size": 20.3}, "r²SCAN-D4 against ωB97M-V": {"on_each_member's_sign": {"agree": 4, "disagree": 0}, "on_each_pair's_order": {"agree": 4, "disagree": 0, "too_close_to_tell": 2}, "mean_difference": -0.398, "mean_absolute_difference_as_percent_of_the_mean_size": 5.9, "mean_absolute_difference_in_changes_between_members_as_percent_of_their_mean_size": 34.0}, "B2GP-PLYP-D3(BJ) against ωB97M-V": {"on_each_member's_sign": {"agree": 4, "disagree": 0}, "on_each_pair's_order": {"agree": 5, "disagree": 0, "too_close_to_tell": 1}, "mean_difference": -0.103, "mean_absolute_difference_as_percent_of_the_mean_size": 1.5, "mean_absolute_difference_in_changes_between_members_as_percent_of_their_mean_size": 2.1}, "CCSD(T) against ωB97M-V": {"on_each_member's_sign": {"agree": 2, "disagree": 0}, "on_each_pair's_order": {"agree": 1, "disagree": 0}, "mean_difference": 0.085, "mean_absolute_difference_as_percent_of_the_mean_size": 1.4, "mean_absolute_difference_in_changes_between_members_as_percent_of_their_mean_size": 53.8}}}, {"quantity": "the adiabatic ionisation energy, in eV", "methods_and_checks": ["Single points in PySCF, in a triple-zeta basis with diffuse functions (quadruple zeta for CCSD(T)), on ωB97X-D3(BJ) structures, with a shared spin–orbit shift and, unless the value is vertical, zero-point energy. A member may never have been made. Each ion has the lowest form that any start reached. Other isomers weren't searched for, and may lie lower. The check that follows covers only the members that are marked as within it. On 23 measured adiabatic ionisation energies of transition metals' compounds (small oxides, carbonyls, Cp compounds and three monofluorides), ωB97M-V is off by a mean of 0.22 eV (2.9%), which passes the limit of 5% that was set beforehand, as do its trends."], "members": [{"member": "Zr(OEt)", "note": "In the reference determinant of B2GP-PLYP-D3(BJ), Zr(OEt) is a mixture of spins (⟨S²⟩ is 0.95, against 0.75 for a pure doublet), which makes B2GP-PLYP-D3(BJ) less sure.", "ωB97M-V": 5.95, "PBE0-D3(BJ)": 5.69, "r²SCAN-D4": 5.67, "B2GP-PLYP-D3(BJ)": 5.82, "CCSD(T)": 6.06}, {"member": "Zr(OEt)2", "note": "The methods disagree on the spin of Zr(OEt)2: the triplet is lower in r²SCAN-D4, by up to 0.03 eV. The relaxed Zr(OEt)2 is taken as the singlet in every method. In ωB97M-V, Zr(OEt)2 is a mixture of spins (⟨S²⟩ is 0.48, against 0.00 for a pure singlet), and no energy is corrected for that.", "ωB97M-V": 5.67, "PBE0-D3(BJ)": 5.56, "r²SCAN-D4": 5.53, "B2GP-PLYP-D3(BJ)": 5.54, "CCSD(T)": 5.71}, {"member": "Zr(OEt)3", "ωB97M-V": 5.74, "PBE0-D3(BJ)": 5.72, "r²SCAN-D4": 5.72, "B2GP-PLYP-D3(BJ)": 5.67}, {"member": "Zr(OEt)4", "note": "In r²SCAN-D4 the adiabatic ionisation energy is above the vertical one, by up to 0.11 eV in electronic energy, which a method's own lowest structures and states couldn't give. These are single points on ωB97X-D3(BJ)'s, so at least one of the two values is poor there.", "ωB97M-V": 8.73, "PBE0-D3(BJ)": 8.53, "r²SCAN-D4": 8.37, "B2GP-PLYP-D3(BJ)": 8.79}], "agreement": {"margin": 0.05, "all methods": {"on_each_member's_sign": {"agree": 4, "disagree": 0}, "on_each_pair's_order": {"agree": 5, "disagree": 0, "too_close_to_tell": 1}}, "PBE0-D3(BJ) against ωB97M-V": {"on_each_member's_sign": {"agree": 4, "disagree": 0}, "on_each_pair's_order": {"agree": 5, "disagree": 0, "too_close_to_tell": 1}, "mean_difference": -0.148, "mean_absolute_difference_as_percent_of_the_mean_size": 2.3, "mean_absolute_difference_in_changes_between_members_as_percent_of_their_mean_size": 8.6}, "r²SCAN-D4 against ωB97M-V": {"on_each_member's_sign": {"agree": 4, "disagree": 0}, "on_each_pair's_order": {"agree": 5, "disagree": 0, "too_close_to_tell": 1}, "mean_difference": -0.2, "mean_absolute_difference_as_percent_of_the_mean_size": 3.1, "mean_absolute_difference_in_changes_between_members_as_percent_of_their_mean_size": 12.4}, "B2GP-PLYP-D3(BJ) against ωB97M-V": {"on_each_member's_sign": {"agree": 4, "disagree": 0}, "on_each_pair's_order": {"agree": 6, "disagree": 0}, "mean_difference": -0.0675, "mean_absolute_difference_as_percent_of_the_mean_size": 1.5, "mean_absolute_difference_in_changes_between_members_as_percent_of_their_mean_size": 6.7}, "CCSD(T) against ωB97M-V": {"on_each_member's_sign": {"agree": 2, "disagree": 0}, "on_each_pair's_order": {"agree": 1, "disagree": 0}, "mean_difference": 0.075, "mean_absolute_difference_as_percent_of_the_mean_size": 1.3, "mean_absolute_difference_in_changes_between_members_as_percent_of_their_mean_size": 25.0}}}, {"quantity": "the adiabatic electron affinity, in eV", "methods_and_checks": ["Single points in PySCF, in a triple-zeta basis with diffuse functions (quadruple zeta for CCSD(T)), on ωB97X-D3(BJ) structures, with a shared spin–orbit shift and, unless the value is vertical, zero-point energy. A member may never have been made. Each ion has the lowest form that any start reached. Other isomers weren't searched for, and may lie lower. The check that follows covers only the members that are marked as within it. On 36 measured adiabatic electron affinities of transition metals' compounds (mostly oxides and carbonyls, with only two halides), ωB97M-V is off by a mean of 0.20 eV (9.8%), which passes the limit of 12% that was set beforehand, as do its trends."], "members": [{"member": "Zr(OEt)", "note": "In the reference determinant of B2GP-PLYP-D3(BJ), Zr(OEt) is a mixture of spins (⟨S²⟩ is 0.95, against 0.75 for a pure doublet), which makes B2GP-PLYP-D3(BJ) less sure. In the reference determinant of B2GP-PLYP-D3(BJ), Zr(OEt)⁻ is a mixture of spins (⟨S²⟩ is 2.30, against 2.00 for a pure triplet), which makes B2GP-PLYP-D3(BJ) less sure.", "ωB97M-V": 0.33, "PBE0-D3(BJ)": 0.52, "r²SCAN-D4": 0.51, "B2GP-PLYP-D3(BJ)": 0.22, "CCSD(T)": 0.33}, {"member": "Zr(OEt)2", "note": "The methods disagree on the spin of Zr(OEt)2: the triplet is lower in r²SCAN-D4, by up to 0.03 eV. The relaxed Zr(OEt)2 is taken as the singlet in every method. In ωB97M-V, Zr(OEt)2 is a mixture of spins (⟨S²⟩ is 0.48, against 0.00 for a pure singlet), and no energy is corrected for that.", "ωB97M-V": 0.63, "PBE0-D3(BJ)": 0.55, "r²SCAN-D4": 0.54, "B2GP-PLYP-D3(BJ)": 0.64, "CCSD(T)": 0.68}, {"member": "Zr(OEt)3", "ωB97M-V": 0.26, "PBE0-D3(BJ)": 0.2, "r²SCAN-D4": 0.18, "B2GP-PLYP-D3(BJ)": 0.3}, {"member": "Zr(OEt)4", "note": "In ωB97M-V the anion lies above the neutral and a free electron, so it's at best metastable.", "ωB97M-V": -0.48, "PBE0-D3(BJ)": -0.45, "r²SCAN-D4": -0.31, "B2GP-PLYP-D3(BJ)": -0.57}], "agreement": {"margin": 0.05, "all methods": {"on_each_member's_sign": {"agree": 4, "disagree": 0}, "on_each_pair's_order": {"agree": 4, "disagree": 1, "too_close_to_tell": 1}}, "PBE0-D3(BJ) against ωB97M-V": {"on_each_member's_sign": {"agree": 4, "disagree": 0}, "on_each_pair's_order": {"agree": 5, "disagree": 0, "too_close_to_tell": 1}, "mean_difference": 0.02, "mean_absolute_difference_as_percent_of_the_mean_size": 21.2, "mean_absolute_difference_in_changes_between_members_as_percent_of_their_mean_size": 26.5}, "r²SCAN-D4 against ωB97M-V": {"on_each_member's_sign": {"agree": 4, "disagree": 0}, "on_each_pair's_order": {"agree": 5, "disagree": 0, "too_close_to_tell": 1}, "mean_difference": 0.045, "mean_absolute_difference_as_percent_of_the_mean_size": 30.6, "mean_absolute_difference_in_changes_between_members_as_percent_of_their_mean_size": 31.2}, "B2GP-PLYP-D3(BJ) against ωB97M-V": {"on_each_member's_sign": {"agree": 4, "disagree": 0}, "on_each_pair's_order": {"agree": 5, "disagree": 1}, "mean_difference": -0.0375, "mean_absolute_difference_as_percent_of_the_mean_size": 14.7, "mean_absolute_difference_in_changes_between_members_as_percent_of_their_mean_size": 16.2}, "CCSD(T) against ωB97M-V": {"on_each_member's_sign": {"agree": 2, "disagree": 0}, "on_each_pair's_order": {"agree": 1, "disagree": 0}, "mean_difference": 0.025, "mean_absolute_difference_as_percent_of_the_mean_size": 5.2, "mean_absolute_difference_in_changes_between_members_as_percent_of_their_mean_size": 16.7}}}, {"quantity": "the peak of the total cross section for ionisation by electrons, in Å²", "methods_and_checks": ["The binary-encounter-Bethe (BEB) model, on PySCF's Hartree–Fock orbitals with its threshold moved to DFT's ionisation energy, or on G₀W₀'s levels from ωB97X-D3(BJ). Both have core potentials beyond Ne. On 1 measured peak cross section of a transition metal's compound, BEB on Hartree–Fock's levels is off by 0.30 Å² (2.0%), but that is too few to judge."], "members": [{"member": "Zr(OEt)", "note": "In the reference determinant of B2GP-PLYP-D3(BJ), Zr(OEt) is a mixture of spins (⟨S²⟩ is 0.95, against 0.75 for a pure doublet), which makes B2GP-PLYP-D3(BJ) less sure.", "BEB on Hartree–Fock's levels": 12.7, "BEB on G₀W₀'s levels": 14.7}, {"member": "Zr(OEt)2", "note": "The methods disagree on the spin of Zr(OEt)2: the triplet is lower in r²SCAN-D4, by up to 0.03 eV. The relaxed Zr(OEt)2 is taken as the singlet in every method. In ωB97M-V, Zr(OEt)2 is a mixture of spins (⟨S²⟩ is 0.48, against 0.00 for a pure singlet), and no energy is corrected for that.", "BEB on Hartree–Fock's levels": 19.1, "BEB on G₀W₀'s levels": 21.6}, {"member": "Zr(OEt)3", "BEB on Hartree–Fock's levels": 25.0, "BEB on G₀W₀'s levels": 28.9}, {"member": "Zr(OEt)4", "BEB on Hartree–Fock's levels": 31.6, "BEB on G₀W₀'s levels": 36.0}], "agreement": {"BEB on G₀W₀'s levels against BEB on Hartree–Fock's levels": {"on_each_member's_sign": {"agree": 4, "disagree": 0}, "on_each_pair's_order": {"agree": 6, "disagree": 0}, "mean_difference": 3.2, "mean_absolute_difference_as_percent_of_the_mean_size": 14.5, "mean_absolute_difference_in_changes_between_members_as_percent_of_their_mean_size": 13.7}}}, {"quantity": "the mean static electronic polarisability, in Å³", "methods_and_checks": ["ωB97M-V without its VV10 term, in PySCF, with all electrons in x2c-TZVPPall and diffuse functions. The polarisability is the electronic part alone, from the dipole in small static fields. The check that follows covers only the members that are marked as within it. On 16 measured polarisabilities (of hydrides, halides, three metallocenes and OsO4), ωB97M-V is off by a mean of 0.31 Å³ (3.6%), which passes the limit of 6% that was set beforehand, as do its trends."], "members": [{"member": "Zr(OEt)", "note": "In the reference determinant of B2GP-PLYP-D3(BJ), Zr(OEt) is a mixture of spins (⟨S²⟩ is 0.95, against 0.75 for a pure doublet), which makes B2GP-PLYP-D3(BJ) less sure.", "ωB97M-V": 21.9}, {"member": "Zr(OEt)2", "note": "The methods disagree on the spin of Zr(OEt)2: the triplet is lower in r²SCAN-D4, by up to 0.03 eV. The relaxed Zr(OEt)2 is taken as the singlet in every method. In ωB97M-V, Zr(OEt)2 is a mixture of spins (⟨S²⟩ is 0.48, against 0.00 for a pure singlet), and no energy is corrected for that.", "ωB97M-V": 22.0}, {"member": "Zr(OEt)3", "ωB97M-V": 21.8}, {"member": "Zr(OEt)4", "ωB97M-V": 24.3}]}]}